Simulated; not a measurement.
{"series": "Capture at the levels of N_C–S_C in 4H-SiC", "what_changes": "the charge", "about": "These values are gathered from the members' own records, and the series may have further members that aren't given here. A pair of members is compared in the methods that have both. The methods disagree on it if two put it in opposite orders, each by more than any stated margin, and it's otherwise too close to tell if one is within that margin. Signs are counted likewise. A percentage is null where the mean size is within the margin. Agreement between methods doesn't show that they're right.", "quantities": [{"quantity": "the level above the valence band, in eV", "methods_and_checks": ["DFT, in supercells of 120 to 224 sites, with the screened hybrid HSE06, r²SCAN with 1/ε∞ of exact exchange (DD-r²SCAN), the middle-range hybrid HISS and plain r²SCAN. Each has its own band edges and its own curves, along the line between the two charges' minima. A small v is a vacancy. HSE06's levels passed their lab check, missing 55 measured ones, mostly in Si, Ge and GaN, by 0.13 eV on average (10% of the gap), while HISS's and r²SCAN's failed it. HSE06's differences within a host missed by 0.14 eV, nearly their own mean size, its only three in oxides were about 0.4 eV too shallow, and no gate oxide or silicon nitride was checked."], "members": [{"member": "(+3/+2)", "note": "It lies on the hexagonal site of C and the hexagonal site of C. Its own record has further notes.", "DD-r²SCAN": 2.08, "HISS": 2.37, "r²SCAN": 1.52}, {"member": "(+2/+1)", "note": "It lies on the hexagonal site of C and the quasi-cubic site of C. Its own record has further notes.", "HSE06": 2.04, "DD-r²SCAN": 2.24, "HISS": 2.42, "r²SCAN": 1.68}, {"member": "(+1/0)", "note": "It lies on the hexagonal site of C and the quasi-cubic site of C. Its own record has further notes.", "HSE06": 3.08, "DD-r²SCAN": 3.18, "HISS": 3.51, "r²SCAN": 2.58}]}, {"quantity": "the mean of the two charges' relaxation energies, in eV", "methods_and_checks": ["DFT, in supercells of 120 to 224 sites, with the screened hybrid HSE06, r²SCAN with 1/ε∞ of exact exchange (DD-r²SCAN), the middle-range hybrid HISS and plain r²SCAN. Each has its own band edges and its own curves, along the line between the two charges' minima. A small v is a vacancy. These missed their lab check: 20 in HSE06, mostly in GaN, were too large by 0.17 eV on average (53% of their mean), as an offset and not a factor, though changes within a host were good to 28%."], "members": [{"member": "(+3/+2)", "note": "It lies on the hexagonal site of C and the hexagonal site of C. Its own record has further notes. HSE06's, HISS's and r²SCAN's rest on an extended curve.", "HSE06": 0.67, "DD-r²SCAN": 0.76, "HISS": 0.82, "r²SCAN": 0.67}, {"member": "(+2/+1)", "note": "It lies on the hexagonal site of C and the quasi-cubic site of C. Its own record has further notes.", "HSE06": 0.69, "DD-r²SCAN": 0.73, "HISS": 0.85, "r²SCAN": 0.63}, {"member": "(+1/0)", "note": "It lies on the hexagonal site of C and the quasi-cubic site of C. Its own record has further notes. HSE06's, DD-r²SCAN's, HISS's and r²SCAN's rest on an extended curve.", "DD-r²SCAN": 0.6, "HISS": 0.66}]}, {"quantity": "the classical barrier to capturing an electron, in eV, where the level is in the gap and the curves give one under 2.5", "methods_and_checks": ["DFT, in supercells of 120 to 224 sites, with the screened hybrid HSE06, r²SCAN with 1/ε∞ of exact exchange (DD-r²SCAN), the middle-range hybrid HISS and plain r²SCAN. Each has its own band edges and its own curves, along the line between the two charges' minima. A small v is a vacancy. These missed their lab check: half of 16 in HSE06 were 0.12 to 2.3 eV where the measured activation energy is under 0.09, so a high one doesn't show that the real capture is slow."], "members": [{"member": "(+3/+2)", "note": "It lies on the hexagonal site of C and the hexagonal site of C. Its own record has further notes. HSE06's is 0.1 to 0.3, by where the extension begins."}, {"member": "(+2/+1)", "note": "It lies on the hexagonal site of C and the quasi-cubic site of C. Its own record has further notes. HSE06's is 0.1 to 0.2, by where the extension begins. r²SCAN's rests on an extended curve."}, {"member": "(+1/0)", "note": "It lies on the hexagonal site of C and the quasi-cubic site of C. Its own record has further notes. HSE06's, DD-r²SCAN's, HISS's and r²SCAN's rest on an extended curve.", "HSE06": 0.08, "DD-r²SCAN": 0.01, "HISS": 0.07, "r²SCAN": 0.09}]}, {"quantity": "the classical barrier to capturing a hole, in eV, where the level is in the gap and the curves give one under 2.5", "methods_and_checks": ["DFT, in supercells of 120 to 224 sites, with the screened hybrid HSE06, r²SCAN with 1/ε∞ of exact exchange (DD-r²SCAN), the middle-range hybrid HISS and plain r²SCAN. Each has its own band edges and its own curves, along the line between the two charges' minima. A small v is a vacancy. These missed their lab check: half of 16 in HSE06 were 0.12 to 2.3 eV where the measured activation energy is under 0.09, so a high one doesn't show that the real capture is slow."], "members": [{"member": "(+3/+2)", "note": "It lies on the hexagonal site of C and the hexagonal site of C. Its own record has further notes."}, {"member": "(+2/+1)", "note": "It lies on the hexagonal site of C and the quasi-cubic site of C. Its own record has further notes."}, {"member": "(+1/0)", "note": "It lies on the hexagonal site of C and the quasi-cubic site of C. Its own record has further notes. HSE06's and DD-r²SCAN's rest on an extended curve."}]}]}